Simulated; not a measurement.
{"material": "amorphous C₈₄Si₉O₇ at 2.307 g/cm³", "nominal_atomic_percent": {"C": 84.0, "O": 7.0, "Si": 9.0}, "how_its_cells_were_made": "Learned potentials (NEPs) cooled 6 melts of about 100 atoms (starting temperature 4500 to 4900 K) at 160 to 680 K/ps, at the stated density. Of several coolings of each, the amorphous one of lowest energy was annealed by the learned potential PET-MAD. The amorphous ones were 4 from NEP89. VASP, in r²SCAN+rVV10 without spin, then relaxed each glass's atoms at 0 K. Springs hindered gas molecules from forming while it was hot, and O from bonding to C or H. The density is an input. So fast a quench leaves far more dangling bonds than a real film has, and the composition may really crystallise or unmix.", "cell": "Number 2 of 4. One cell's values scatter about the glass's.", "atoms_in_the_cell": {"C": 84, "O": 7, "Si": 9}, "structure": {"method": "A learned potential's quench, last relaxed in r²SCAN+rVV10 by our DFT code.", "cubic_cell_side_angstrom": 9.962, "positions_angstrom": {"C": [[6.76, 1.14, 3.96], [5.0, 4.45, 6.88], [6.18, 2.58, 3.63], [8.79, 4.47, 7.64], [1.63, 3.93, 0.33], [2.81, 0.37, 6.96], [6.9, 5.09, 4.36], [1.37, 4.26, 4.92], [9.08, 8.71, 8.41], [1.34, 4.44, 7.86], [1.17, 5.24, 0.35], [8.62, 1.84, 7.34], [1.41, 4.44, 3.49], [5.87, 7.03, 6.31], [4.6, 2.23, 1.63], [3.79, 4.96, 7.55], [2.43, 9.29, 5.91], [5.13, 6.75, 5.1], [8.42, 8.52, 4.26], [3.37, 2.46, 0.95], [3.68, 3.36, 3.55], [1.12, 8.96, 5.34], [9.36, 6.11, 3.67], [5.79, 6.01, 4.09], [6.5, 9.89, 3.42], [4.21, 6.91, 2.47], [6.61, 6.2, 7.12], [7.31, 8.75, 3.39], [8.75, 5.84, 8.18], [2.59, 4.12, 5.63], [0.14, 4.23, 5.63], [4.8, 2.68, 2.94], [3.42, 1.94, 9.56], [8.05, 3.1, 8.1], [7.65, 3.32, 5.66], [3.79, 3.76, 4.93], [7.08, 3.27, 9.2], [2.5, 3.73, 2.8], [2.01, 1.41, 7.43], [3.58, 8.52, 5.71], [2.59, 4.51, 6.99], [8.28, 5.16, 4.2], [1.92, 7.62, 3.28], [2.39, 3.32, 1.43], [6.75, 8.89, 7.66], [5.02, 3.83, 5.62], [7.55, 4.0, 6.98], [0.11, 4.27, 7.0], [4.24, 0.15, 7.33], [8.73, 9.65, 5.06], [5.53, 1.92, 0.55], [5.36, 6.16, 2.78], [0.2, 7.82, 8.65], [2.3, 6.68, 8.73], [9.49, 7.5, 4.0], [6.33, 4.78, 7.43], [8.86, 3.92, 4.82], [7.97, 0.98, 4.93], [3.33, 7.37, 3.52], [6.29, 4.43, 8.93], [1.52, 7.31, 1.85], [9.91, 6.45, 8.54], [1.17, 5.69, 8.79], [2.33, 2.19, 8.62], [9.96, 9.71, 5.77], [7.9, 8.09, 7.95], [6.54, 0.14, 8.32], [3.94, 7.48, 4.8], [4.62, 9.03, 6.55], [4.74, 1.53, 9.33], [0.93, 8.02, 4.21], [5.21, 0.7, 8.26], [7.73, 6.72, 7.79], [5.7, 5.34, 9.83], [7.97, 1.9, 6.0], [0.54, 5.4, 2.92], [1.66, 7.94, 8.96], [5.81, 8.36, 6.77], [4.67, 6.3, 9.54], [3.65, 6.03, 8.62], [1.66, 3.37, 8.95], [1.05, 6.04, 1.6], [6.38, 3.65, 4.83], [6.76, 2.54, 0.51]], "O": [[9.29, 1.15, 9.91], [7.78, 6.54, 1.4], [8.73, 9.01, 1.22], [9.92, 1.14, 2.54], [6.05, 8.4, 0.86], [3.51, 9.0, 0.73], [0.6, 1.93, 4.85]], "Si": [[1.88, 8.75, 0.63], [7.43, 3.21, 2.15], [6.58, 5.38, 1.53], [0.4, 1.44, 6.44], [7.44, 8.11, 1.65], [9.35, 2.22, 3.71], [8.43, 0.5, 8.66], [9.87, 0.23, 1.19], [4.54, 7.73, 0.85]]}}, "density": {"method": "It's an input.", "g_per_cm3": 2.31}, "pressure": {"method": "The static pressure at that density, in r²SCAN+rVV10 by our DFT code.", "known_error": "It was within 1.5 GPa of VASP's in 19 films. It depends on the quench, and isn't a prediction of a deposited film's stress.", "gpa": -5.4}, "thermal_conductivity": {"method": "Calculated by the harmonic theory of Allen and Feldman, in r²SCAN+rVV10 without spin, by our plane-wave PAW DFT code. That relaxed the cell's atoms again at its volume, to 0.003 eV/Å, and found its force constants by perturbation theory, at 500 eV and the k-point (¼, ¼, ¼). They were interpolated to 4×4×4 wavevectors. The long-ranged forces of the Born charges are left out in this cell, where the filled and empty levels at that k-point, which may be a defect's, lie within 0.5 eV, and the levels there are smeared by 0.05 eV. A mode's diffusivity sums its couplings to the others by the heat flux, and we gave that sum's delta function a Gaussian's standard deviation of 2.5 meV, which is four spacings of the lower half of the modes. The modes have Bose–Einstein statistics, and the structure is frozen at every temperature. Anharmonicity, the long free paths of sound waves, any electrons' heat and a film's interfaces are left out.", "known_error": "It failed its check, and can read far too low. For 17 films of silicon nitride, silicon and carbon at room temperature, it gave a median 0.7 of the measured value, and 0.4 to 1.0 for eight in ten. It told them apart no better than one constant does. Hydrogenated silicon came out at a third of the measured value, and a bulk diamond-like carbon at under a tenth. Three carbon films read 0.8 to 1.5 at room temperature, and 0.4 to 0.9 at 100 K.", "cautions": ["Some of these results are doubtful; see the notes after them."], "at_300_k_w_per_m_k": 1.55, "along_x_y_and_z_at_300_k_w_per_m_k": [1.88, 1.19, 1.59], "by_temperature_w_per_m_k": {"100 K": 0.431, "150 K": 0.758, "200 K": 1.06, "250 K": 1.33, "300 K": 1.55, "400 K": 1.88, "500 K": 2.1, "600 K": 2.24}, "notes_on_the_results": {"cautions": ["In this cell, halving or doubling the Gaussian changes the value at 100 K by 15%."]}}, "notes_on_the_results": {"remarks": ["2 of the 6 melts ended with crystallites or stacked layers, and are left out."]}, "run_times": ["r²SCAN+rVV10 relaxation, perturbation theory and Allen–Feldman sums in our DFT code (100 atoms): 402 s on 16 vCPUs (AMD EPYC)."]}